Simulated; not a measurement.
{"formula": "Y2NiGa12", "space_group": "P4/nbm", "property": "electric field gradients and quadrupole couplings", "method": {"name": "r²SCAN", "program": "our DFT code", "known_error": "In our tests on 74 crystals, 83 quadrupole couplings of various elements lay typically 10% from the measured ones, and within 25% four times in five, though small ones can be far off."}, "notes": ["The gradients are for atoms at rest. Vzz is the tensor's principal value of largest size. A coupling is the size of eQVzz/h, for the isotope's tabulated quadrupole moment Q (Stone, IAEA, INDC(NDS)-0833, 2021). A site's number counts its element's sites in the structure's order.", "The gradient at Ni is less sure than the known error says. In our repeats of gradients over 0.3 × 10²¹ V/m² that passed our other checks, our DFT code's and VASP's sizes differed by over a quarter at 17 of 48 sites of Ni and 12 of 44 of Ir, against 4% of all others."], "caution": "Some of these results are doubtful; see the notes after them.", "values": {"sites": {"Y": {"Vzz_1e21_V_per_m2": -0.79, "asymmetry": 0.03}, "Ni": {"Vzz_1e21_V_per_m2": -0.76, "asymmetry": 0.0, "isotope": "61Ni", "quadrupole_coupling_size_MHz": 2.97, "highest_NQR_line_MHz": 1.48}, "Ga1": {"Vzz_1e21_V_per_m2": -2.23, "asymmetry": 0.0, "Vzz_axis": "along c (towards a neighbouring Ga)", "isotope": "69Ga", "quadrupole_coupling_size_MHz": 9.24, "highest_NQR_line_MHz": 4.62}, "Ga2": {"Vzz_1e21_V_per_m2": -1.14, "asymmetry": 0.0, "Vzz_axis": "along c (towards a neighbouring Ga)", "isotope": "69Ga", "quadrupole_coupling_size_MHz": 4.73, "highest_NQR_line_MHz": 2.37}, "Ga3": {"Vzz_1e21_V_per_m2": 7.8, "asymmetry": 0.05, "Vzz_axis": "at right angles to c", "isotope": "69Ga", "quadrupole_coupling_size_MHz": 32.3, "highest_NQR_line_MHz": 16.1}, "Ga4": {"Vzz_1e21_V_per_m2": -7.83, "asymmetry": 0.53, "Vzz_axis": "towards a neighbouring Ga", "isotope": "69Ga", "quadrupole_coupling_size_MHz": 32.4, "highest_NQR_line_MHz": 16.9}}}, "structure": {"origin_choice": 2, "cell": {"a": 5.957, "c": 15.162}, "sites": [["Y", "4h", 0.75, 0.25, 0.2425], ["Ni", "2c", 0.75, 0.25, 0], ["Ga", "4g", 0.25, 0.25, 0.1849], ["Ga", "4g", 0.25, 0.25, 0.3433], ["Ga", "8m", 0.0003, 0.9997, 0.0847], ["Ga", "8m", 0.0823, 0.9177, 0.5703]], "relaxed_in": "r²SCAN", "starting_structure": "a calculated one from the Alexandria database"}, "ground_state": {"method": "r²SCAN", "program": "our DFT code", "energy_above_hull_meV_per_atom": 0, "magnetic_order": "none"}, "notes_on_the_results": {"notes": ["At Ga1, a coarser mesh of k-points changes the gradient by 7%.", "By Löwdin's projections, Ga1's p orbital along the axis of Vzz holds 0.80 electrons, and the two across it 0.79 each on average; Ga3's p orbital along the axis of Vzz holds 0.59 electrons, and the two across it 0.79 each on average; Ga4's p orbital along the axis of Vzz holds 0.76 electrons, and the two across it 0.59 each on average. These counts move charge from anions to cations, so they compare only between sites with like neighbours, and to about 0.03 electron. In our tests such counts followed large changes of a gradient, but not always those of about 10%.", "At Y and Ni, a coarser mesh of k-points may change the gradient by up to a quarter, or by 0.04 × 10²¹ V/m² where it is small."]}, "run_times": {"this_property": ["Our DFT code, r²SCAN single point with electric field gradients, 2 runs (30 atoms): 43 s (196 k-points) and 45 s (100 k-points) on 16 vCPUs (Intel Xeon).", "Our DFT code, r²SCAN single point (30 atoms, 196 k-points): 76 s on 16 vCPUs (Intel Xeon).", "Together these used 44 vCPU-minutes."]}}